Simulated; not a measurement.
{"formula": "FeSbO4", "space_group": "I-4m2", "property": "Bader charges", "method": {"name": "r²SCAN+U (U = 2.5 eV on Fe), with Bader's analysis of the density", "program": "our DFT code", "known_error": "In our tests on over 100 crystals, our DFT code's and VASP's mean charges of an element differed by 0.01 e in the median, and by about 0.3 e at most, in perchlorates, where our DFT code's match a calculation with all the electrons."}, "notes": ["Sites are numbered by element in the order of the structure's list, and are given only where an element's atoms differ by 0.05 e or more.", "A Bader charge is not an oxidation state: in a salt it's usually smaller, and in an alloy it also counts how the atoms share the space.", "Our own script averages the atoms' charges, and gives any maximum of the density on a bond between two like atoms of a non-metal or metalloid to those atoms.", "The values leave out spin–orbit coupling.", "The remaining notes are on the crystal's structure and ground state.", "In our tests on oxides, the gap in r²SCAN with a U missed measured ones by 0.5 eV on average, and was about as often too wide as too narrow.", "r²SCAN+U can choose the wrong magnetic order, or give one to a crystal that really has none."], "caution": "The crystal's structure or ground state is in some doubt; see the notes after the results.", "structure": {"cell": {"a": 3.884, "c": 9.873}, "sites": [["Fe", "2a", 0, 0, 0], ["Sb", "2c", 0, 0.5, 0.25], ["O", "4e", 0, 0, 0.2108], ["O", "4f", 0, 0.5, 0.0517]], "relaxed_in": "r²SCAN+U (U = 2.5 eV on Fe)", "starting_structure": "a calculated one from the Alexandria database"}, "values": {"mean_charges_e": {"Fe": 1.95, "Sb": 3.13, "O": -1.27}, "charges_of_unlike_sites_e": {"O1": -1.3, "O2": -1.24}, "mean_basin_volumes_Å3": {"Fe": 8.0, "Sb": 9.0, "O": 14.4}}, "ground_state": {"method": "r²SCAN+U", "program": "our DFT code", "energy_above_hull_meV_per_atom": 48, "magnetic_order": "antiferromagnetic"}, "notes_on_the_results": {"notes": ["The remaining notes are on the crystal's structure and ground state.", "The crystal lies 48 meV per atom above another structure of this formula, one from the Materials Project in space group I4_1md."]}, "run_times": {"this_property": ["Our DFT code, r²SCAN+U single point with Bader charges (12 atoms, 300 k-points, spin-polarised): 29 s on 16 vCPUs (AMD EPYC)."]}}